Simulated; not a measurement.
{"formula": "MgSn5Br12", "space_group": "C2/m", "property": "orbital make-up of the electronic states", "method": {"name": "r²SCAN+rVV10, with Löwdin's projections of the states", "program": "our DFT code", "known_error": "In our tests on 61 crystals, our DFT code and VASP agreed within 0.05 eV on a centre and 1 point on a share nine times in ten, but another choice of orbitals often changes a share by 10 to 60% of itself, and typically moves a centre by 0.1 eV, or by 0.3 for an early metal's d and 0.7 for a metal's p."}, "notes": ["Our DFT code projects the states on free atoms' orbitals, made orthogonal by Löwdin's method, and our own script averages over energy, so counts and shares are approximate.", "A shell's centre is the mean energy of the middle 80% of its filled states, over all its element's atoms, and its marks are the means around their 10% and 90% points. Its count includes its share of the bonds, so a formally empty shell has one too.", "Energies are from the valence-band top, and states are counted down to −17 eV. A shell may have gaps between its marks, so its centre is a mean and needn't be a level. Weight in a distant band can pull a mark far out, and the centre too.", "The shares of the highest filled and the lowest empty state are means over any states that are degenerate with them. Those within 0.3 eV can differ, since a flatter band nearby can outweigh that state.", "The rest of the states lies in shells that aren't named, such as most elements' outer s, or in no orbital, as between the atoms. Most metals' empty p shells aren't projected on, so their neighbours' counts and shares take in part of that weight.", "These states are calculated without spin–orbit coupling, which would split Br 4p and Sn 5p.", "The remaining notes are on the crystal's structure and ground state.", "The gap of a halide in r²SCAN+rVV10 is typically 25 to 35% too narrow, by our tests."], "values": {"filled_shells": {"Sn 5s": {"electrons_per_atom": 2.0, "centre_eV": -4.97, "lower_mark_eV": -6.9, "upper_mark_eV": -0.2}, "Sn 5p": {"electrons_per_atom": 1.4, "centre_eV": null, "lower_mark_eV": null, "upper_mark_eV": -2.4}, "Br 4p": {"electrons_per_atom": 5.4, "centre_eV": -2.44, "lower_mark_eV": -4.2, "upper_mark_eV": -0.9}}, "shares_within_0.3_eV_of_the_valence_band_top_percent": {"Br 4p": 70, "Sn 5s": 28, "Sn 5p": 1, "the rest": 1}, "shares_within_0.3_eV_of_the_conduction_band_bottom_percent": {"Sn 5p": 80, "Br 4p": 7, "the rest": 13}, "shares_of_the_highest_filled_state_percent": {"Br 4p": 72, "Sn 5s": 27, "the rest": 1}, "shares_of_the_lowest_empty_state_percent": {"Sn 5p": 82, "Br 4p": 4, "the rest": 14}}, "structure": {"cell": {"a": 7.331, "b": 12.701, "c": 12.82, "beta": 100.99}, "sites": [["Mg", "2a", 0, 0, 0], ["Sn", "2d", 0, 0.5, 0.5], ["Sn", "4g", 0, 0.3333, 0], ["Sn", "4h", 0, 0.1677, 0.5], ["Br", "4i", 0.1201, 0, 0.367], ["Br", "4i", 0.2614, 0, 0.8771], ["Br", "8j", 0.1922, 0.151, 0.1232], ["Br", "8j", 0.1219, 0.3345, 0.3622]], "relaxed_in": "r²SCAN+rVV10", "starting_structure": "a calculated one from the Alexandria database"}, "ground_state": {"method": "r²SCAN+rVV10", "program": "our DFT code", "energy_above_hull_meV_per_atom": 50, "magnetic_order": "none"}, "notes_on_the_results": {"notes": ["Part of Sn 5p lies far down, among the s bands, which pull its lower mark down to −14.3 eV, and can pull its centre too, which comes out at −4.30 eV, so neither is given as a value."]}, "run_times": {"this_property": ["Our DFT code, r²SCAN+rVV10 single point with density of states (18 atoms, 48 k-points, 405-point k-mesh for the density of states): 74 s on 16 vCPUs (Intel Xeon)."]}}